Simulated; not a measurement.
{"formula": "ZnO", "space_group": "Pbca", "property": "orbital make-up of the electronic states", "method": {"name": "r²SCAN, with Löwdin's projections of the states", "program": "our DFT code", "known_error": "In our tests on 61 crystals, our DFT code and VASP agreed within 0.05 eV on a centre and 1 point on a share nine times in ten, but another choice of orbitals often changes a share by 10 to 60% of itself, and typically moves a centre by 0.1 eV, or by 0.3 for an early metal's d and 0.7 for a metal's p."}, "notes": ["Our DFT code projects the states on free atoms' orbitals, made orthogonal by Löwdin's method, and our own script averages over energy, so counts and shares are approximate.", "A shell's centre is the mean energy of the middle 80% of its filled states, over all its element's atoms, and its marks are the means around their 10% and 90% points. Its count includes its share of the bonds, so a formally empty shell has one too.", "What a shell has below the lowest energy that is counted, as in the 2s bands of N, O and F, is left out, so its count can be short.", "In our tests against measurement (in arXiv:1505.05245 and arXiv:2007.11150), r²SCAN put the d states of Zn and Cd 1.6 to 3.2 eV too high.", "Energies are from the valence-band top, and states are counted down to −12 eV, or −17 for Zn 3d. A shell may have gaps between its marks, so its centre is a mean and needn't be a level. Weight in a distant band can pull a mark far out, and the centre too.", "The shares of the highest filled and the lowest empty state are means over any states that are degenerate with them. Those within 0.3 eV can differ, since a flatter band nearby can outweigh that state.", "The remaining notes are on the crystal's structure and ground state.", "The gap of an oxide of Zn, Cd, In or tetravalent Sn in r²SCAN is often half the real one."], "caution": "Some of these results are doubtful; see the notes after them.", "values": {"filled_shells": {"Zn 3d": {"electrons_per_atom": 9.9, "centre_eV": -4.65, "lower_mark_eV": -5.9, "upper_mark_eV": -2.4}, "O 2p": {"electrons_per_atom": 5.4, "centre_eV": -3.11, "lower_mark_eV": -6.0, "upper_mark_eV": -0.8}}, "shares_within_0.3_eV_of_the_valence_band_top_percent": {"O 2p": 73, "Zn 3d": 25, "the rest": 2}, "shares_within_0.3_eV_of_the_conduction_band_bottom_percent": {"O 2p": 8, "Zn 3d": 1, "the rest": 91}, "shares_of_the_highest_filled_state_percent": {"O 2p": 72, "Zn 3d": 26, "the rest": 1}, "shares_of_the_lowest_empty_state_percent": {"the rest": 99}}, "structure": {"cell": {"a": 5.454, "b": 6.428, "c": 5.64}, "sites": [["Zn", "8c", 0.1834, 0.1341, 0.0898], ["O", "8c", 0.1868, 0.6322, 0.4096]], "relaxed_in": "r²SCAN", "starting_structure": "a calculated one from the Alexandria database"}, "ground_state": {"method": "r²SCAN", "program": "our DFT code", "energy_above_hull_meV_per_atom": 37, "magnetic_order": "none"}, "notes_on_the_results": {"notes": ["The rest of the states lies in shells that aren't named, such as most elements' outer s, or in no orbital, as between the atoms. At the conduction-band bottom it is so large that the named shells are a poor description. Most metals' empty p shells aren't projected on, so their neighbours' counts and shares take in part of that weight.", "The remaining notes are on the crystal's structure and ground state.", "The crystal lies 37 meV per atom above another structure of this formula, a measured one (COD 2300450) in space group P6_3mc."]}, "run_times": {"this_property": ["Our DFT code, r²SCAN single point with density of states (16 atoms, 100 k-points, 900-point k-mesh for the density of states): 16 s on 16 vCPUs (AMD EPYC)."]}}